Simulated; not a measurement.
{"material": "amorphous SiO₂/largely crystalline HfO₂ with an oxide layer of 75% Zr and 25% Pb", "family": "dipole layers between amorphous silica and largely crystalline hafnia", "design": {"dopant": "Zr", "codopant": "Pb", "share": 25}, "added_cations_1e14_per_cm2": {"Pb": 1.81, "Zr": 5.44}, "method": "Learned potentials made this structure. NEP89 quenched the two films, and PET-MAD relaxed them, and then, with every mass set to 25 u, melted the middle of the stack at 5000 K, held it at 3200 K for 4.5 ps, cooled it to 1400 K in 9 ps and then to 100 K, and relaxed it. r²SCAN at 500 eV (PAW, Γ point, dipole correction) then relaxed it for up to 12 steps, towards 0.12 eV/Å. Atoms tagged 0 stayed where the potentials put them, and those tagged 2 moved as one body. The undoped stacks' and crystalline oxides' values were calculated beforehand in the DFT code, with the same PAW files. A threshold shift is the vacuum step of a blank, which is the same stack with a layer of HfO₂, less this stack's.", "check_against_measurements": "This method missed its check: for six elements, differences between mean shifts were 0.32 V off, where 0.25 was allowed and predicting no change gives 0.44. That supports a large change's direction, and not its size. The other quantities are unchecked. No measured shift was compared for Pb. No measured shift was compared for Zr.", "limits": "There is no silicon channel, gate metal or fixed charge, and the layer was put at the interface by hand. The potentials have no explicit long-range electrostatics. PET-MAD's energies favour large dipoles more than r²SCAN's do, so it probably exaggerates differences between layers. The slab's free faces can set its gap. The melt's height is fixed by an assumed volume for each oxide, which the added thickness mostly repeats.", "note": "This is one small glass. Its step scatters from glass to glass by 0.6 to 1.2 V, depending on the layer, so only the mean of many is a prediction. A state's shares are as the DFT code divides it among the atoms, and another division would give other shares.", "zero_of_the_shifts": "The blank only adds HfO₂ to HfO₂, which should shift nothing, yet its vacuum step lies 0.26 ± 0.05 V from that of the stack with no layer, for an unknown cause. So the zero of these shifts is unsure by about that much, and those from the blank were mostly more negative than the measured ones. This layer's mean shift is negative from the blank and positive from the stack with no layer, so the calculation doesn't show which way it moves a threshold.", "threshold_shift_of_all_cells_V": {"mean": -0.246, "standard_error": 0.059, "cells": 128, "mean_from_the_stack_with_no_layer": 0.019}, "r2SCAN": {"vacuum_step_hafnia_less_silica_eV": -0.436, "slab_gap_eV": 3.945, "highest_filled_state_shares": {"O": 0.76, "Si": 0.01, "Hf": 0.02, "Zr": 0.02, "Pb": 0.2}, "lowest_empty_state_shares": {"O": 0.39, "Si": 0.01, "Hf": 0.03, "Zr": 0.18, "Pb": 0.4}, "threshold_shift_V": -1.208, "largest_force_left_eV_per_angstrom": 0.263, "dopants": {"Pb": {"effective_coordination_number": 3.54, "oxygen_bond_angstrom": 2.372, "share_of_its_oxygens_on_Si": 0.29, "share_of_its_oxygens_on_Hf": 0.57}, "Zr": {"effective_coordination_number": 5.66, "oxygen_bond_angstrom": 2.095, "share_of_its_oxygens_on_Si": 0.44, "share_of_its_oxygens_on_Hf": 0.52}}, "Si_O_Si_bridges": 41, "oxygens_on_one_Si": 13, "O_O_bonds": 0}, "structure_from_the_learned_potentials": {"cell_angstrom": [10.5, 10.5, 30.0], "elements": "O O O O O O Si Si Si O O O Si O Si Si Si Si O O O O O Si O O O Si O O Si O O O Si O O O Si O O Si O O O O O Si Si O Si O O O O O Si O O Si O Si O Si Si Si O O Si O O O O Hf Hf O Hf Hf O O Hf O O O Hf O O O O O O O Hf O Hf O O O O O Hf Hf O O O Hf Hf Hf O Hf O Hf O O O Hf O Hf O O O O O Hf O O O O O Hf O O Hf O Hf O O O Hf O O Hf Hf O Zr O O O O O O Zr O Zr Zr Zr O Zr O O O O O Pb Pb O", "tags": "1100110000001101000110000111010110110110110000010000101110000101010101111222211212222121212221212122212221121111211212122121111222121111111122121111111111111111111111", "positions_angstrom": [[3.049, 5.634, 11.08], [0.856, 5.236, 12.64], [2.245, 6.961, 6.267], [9.739, 0.756, 5.48], [0.33, 9.421, 12.814], [7.547, 10.256, 10.083], [4.377, 3.445, 7.048], [8.325, 4.834, 6.829], [2.793, 5.748, 7.195], [3.972, 4.904, 6.416], [1.731, 2.239, 9.118], [9.006, 8.667, 5.808], [5.705, 8.753, 14.475], [4.802, 9.001, 13.076], [6.05, 4.673, 9.056], [8.803, 0.501, 10.732], [5.438, 9.182, 6.885], [8.047, 7.608, 6.605], [8.058, 1.578, 7.251], [2.642, 9.628, 11.696], [4.222, 7.923, 10.652], [2.16, 9.079, 8.018], [0.265, 2.458, 7.057], [9.608, 6.411, 8.84], [4.755, 3.789, 8.609], [7.291, 4.089, 10.069], [2.666, 7.115, 13.331], [1.149, 8.983, 11.515], [3.973, 8.956, 6.209], [9.021, 0.735, 12.245], [6.451, 1.424, 7.129], [10.074, 3.651, 10.222], [9.783, 4.662, 14.694], [10.213, 9.863, 7.687], [9.834, 5.366, 13.255], [7.303, 6.473, 18.921], [1.187, 9.284, 5.61], [5.473, 5.913, 9.87], [10.286, 0.57, 16.532], [9.506, 5.06, 7.941], [9.182, 6.037, 10.329], [1.971, 6.286, 12.133], [5.422, 9.258, 8.528], [1.712, 4.614, 7.667], [3.032, 2.526, 6.935], [6.487, 8.022, 6.478], [5.645, 2.652, 6.417], [3.96, 6.474, 10.012], [9.346, 2.083, 6.391], [3.34, 6.514, 8.508], [2.411, 8.58, 6.482], [6.914, 4.845, 7.676], [9.73, 1.271, 9.704], [8.411, 7.38, 8.214], [0.451, 9.539, 10.14], [8.768, 4.51, 12.325], [0.462, 2.287, 10.206], [0.404, 7.352, 8.611], [8.251, 6.157, 5.892], [1.647, 2.975, 7.689], [6.047, 0.08, 6.325], [4.206, 9.224, 11.572], [5.942, 1.275, 8.662], [8.757, 4.499, 10.708], [10.173, 9.781, 6.066], [5.983, 10.408, 9.534], [8.738, 3.546, 5.907], [5.056, 10.4, 10.849], [0.667, 8.96, 8.631], [9.382, 9.991, 17.317], [9.24, 7.418, 16.14], [9.934, 0.196, 14.954], [1.015, 8.656, 18.52], [1.999, 4.361, 22.987], [8.996, 4.355, 22.993], [0.247, 0.22, 22.696], [0.252, 6.944, 24.089], [7.285, 7.859, 20.399], [5.417, 9.317, 20.885], [7.25, 5.47, 22.709], [8.714, 0.085, 19.111], [7.25, 0.221, 22.702], [5.502, 5.801, 24.52], [0.232, 2.941, 22.505], [3.748, 1.692, 24.088], [9.041, 6.788, 20.691], [1.997, 0.552, 24.506], [2.311, 0.198, 14.16], [5.496, 2.989, 24.473], [2.085, 9.305, 20.756], [2.007, 8.244, 24.452], [3.766, 8.194, 22.5], [0.244, 1.693, 24.088], [9.025, 4.037, 20.833], [3.757, 6.946, 24.088], [8.856, 1.563, 20.603], [9.003, 8.242, 24.466], [3.738, 3.971, 18.868], [2.003, 5.805, 24.512], [1.991, 2.991, 24.455], [5.503, 9.606, 22.984], [0.308, 7.839, 20.364], [8.999, 0.546, 24.513], [3.752, 0.221, 22.694], [5.507, 8.243, 24.463], [7.149, 2.655, 20.412], [5.47, 0.046, 19.276], [5.502, 4.356, 22.996], [3.746, 1.096, 18.76], [3.718, 2.63, 20.392], [7.061, 1.247, 18.799], [5.507, 5.271, 19.132], [5.494, 0.546, 24.511], [1.429, 0.435, 16.92], [1.989, 4.023, 20.85], [7.246, 1.692, 24.095], [5.425, 1.504, 20.706], [8.998, 9.606, 22.986], [0.787, 8.424, 15.196], [9.005, 5.799, 24.517], [3.756, 2.942, 22.507], [2.006, 6.704, 20.603], [3.754, 5.468, 22.704], [1.983, 0.018, 19.031], [7.093, 9.217, 18.915], [5.443, 4.046, 20.88], [5.531, 5.812, 17.156], [8.99, 2.99, 24.471], [7.244, 2.939, 22.51], [2.001, 9.61, 22.98], [9.086, 9.29, 20.678], [0.249, 5.467, 22.703], [3.74, 7.874, 20.362], [2.032, 1.504, 20.57], [0.659, 7.328, 16.955], [7.135, 3.989, 18.95], [0.137, 6.391, 18.849], [0.174, 0.807, 19.199], [0.213, 2.509, 20.416], [5.463, 6.779, 20.567], [0.246, 8.192, 22.503], [7.255, 6.946, 24.095], [8.888, 5.247, 19.206], [7.256, 8.191, 22.505], [0.026, 3.86, 16.4], [0.399, 3.729, 18.797], [5.52, 7.261, 15.075], [4.144, 9.01, 18.603], [1.014, 1.874, 11.648], [9.361, 6.919, 13.37], [7.266, 9.092, 14.337], [2.002, 5.161, 19.117], [1.067, 2.509, 14.836], [4.556, 7.57, 16.994], [0.578, 1.084, 13.458], [2.661, 8.705, 14.545], [9.0, 4.84, 17.21], [9.312, 8.595, 14.491], [4.619, 9.448, 15.551], [1.204, 7.408, 11.238], [1.395, 5.37, 16.926], [2.735, 7.621, 16.324], [9.768, 2.057, 16.846], [2.97, 1.637, 15.76], [7.482, 5.708, 15.734], [3.668, 6.525, 18.726]]}, "structure_after_r2SCAN": {"cell_angstrom": [10.5, 10.5, 30.0], "elements": "O O O O O O Si Si Si O O O Si O Si Si Si Si O O O O O Si O O O Si O O Si O O O Si O O O Si O O Si O O O O O Si Si O Si O O O O O Si O O Si O Si O Si Si Si O O Si O O O O Hf Hf O Hf Hf O O Hf O O O Hf O O O O O O O Hf O Hf O O O O O Hf Hf O O O Hf Hf Hf O Hf O Hf O O O Hf O Hf O O O O O Hf O O O O O Hf O O Hf O Hf O O O Hf O O Hf Hf O Zr O O O O O O Zr O Zr Zr Zr O Zr O O O O O Pb Pb O", "tags": "1100110000001101000110000111010110110110110000010000101110000101010101111222211212222121212221212122212221121111211212122121111222121111111122121111111111111111111111", "positions_angstrom": [[3.022, 5.624, 11.107], [0.604, 5.524, 12.52], [2.245, 6.961, 6.267], [9.739, 0.756, 5.48], [0.596, 9.233, 12.809], [7.711, 10.114, 9.804], [4.377, 3.445, 7.048], [8.325, 4.834, 6.829], [2.793, 5.748, 7.195], [3.972, 4.904, 6.416], [1.731, 2.239, 9.118], [9.006, 8.667, 5.808], [5.097, 8.544, 14.537], [4.596, 9.004, 13.04], [6.05, 4.673, 9.056], [9.074, 0.174, 10.462], [5.438, 9.182, 6.885], [8.047, 7.608, 6.605], [8.058, 1.578, 7.251], [2.689, 9.813, 11.309], [4.227, 7.914, 10.65], [2.16, 9.079, 8.018], [0.265, 2.458, 7.057], [9.608, 6.411, 8.84], [4.755, 3.789, 8.609], [7.285, 4.104, 10.068], [2.475, 7.219, 13.278], [1.282, 9.03, 11.405], [3.973, 8.956, 6.209], [9.128, 0.343, 12.007], [6.451, 1.424, 7.129], [10.061, 3.659, 10.267], [9.823, 4.962, 14.761], [10.213, 9.863, 7.687], [9.627, 5.551, 13.274], [6.646, 5.741, 18.61], [1.187, 9.284, 5.61], [5.451, 5.897, 9.874], [9.772, 0.145, 16.294], [9.506, 5.06, 7.941], [9.176, 6.038, 10.326], [1.886, 6.368, 12.046], [5.422, 9.258, 8.528], [1.712, 4.614, 7.667], [3.032, 2.526, 6.935], [6.487, 8.022, 6.478], [5.645, 2.652, 6.417], [3.942, 6.469, 10.03], [9.346, 2.083, 6.391], [3.34, 6.514, 8.508], [2.411, 8.58, 6.482], [6.914, 4.845, 7.676], [9.764, 1.304, 9.577], [8.411, 7.38, 8.214], [0.246, 9.54, 10.146], [8.692, 4.523, 12.361], [0.438, 2.291, 10.191], [0.404, 7.352, 8.611], [8.251, 6.157, 5.892], [1.647, 2.975, 7.689], [6.047, 0.08, 6.325], [4.215, 9.265, 11.507], [5.942, 1.275, 8.662], [8.738, 4.504, 10.741], [10.173, 9.781, 6.066], [6.103, 10.374, 9.501], [8.738, 3.546, 5.907], [5.262, 10.337, 10.873], [0.667, 8.96, 8.631], [8.722, 9.518, 16.845], [8.469, 6.942, 16.167], [9.538, -0.117, 14.678], [0.264, 7.986, 18.217], [1.335, 3.552, 22.695], [8.332, 3.546, 22.701], [-0.417, -0.589, 22.403], [-0.411, 6.136, 23.796], [6.626, 7.104, 20.094], [4.772, 8.545, 20.583], [6.586, 4.661, 22.416], [8.06, -0.651, 18.776], [6.586, -0.588, 22.41], [4.838, 4.992, 24.227], [-0.432, 2.132, 22.212], [3.085, 0.883, 23.796], [8.371, 6.018, 20.408], [1.333, -0.257, 24.213], [2.061, 0.14, 14.17], [4.832, 2.18, 24.18], [1.41, 8.549, 20.47], [1.344, 7.436, 24.159], [3.102, 7.385, 22.208], [-0.42, 0.884, 23.795], [8.352, 3.249, 20.535], [3.093, 6.138, 23.795], [8.194, 0.775, 20.279], [8.339, 7.433, 24.173], [3.092, 3.238, 18.585], [1.339, 4.996, 24.219], [1.327, 2.182, 24.162], [4.839, 8.797, 22.691], [-0.372, 7.109, 20.071], [8.335, -0.262, 24.221], [3.088, -0.588, 22.401], [4.843, 7.434, 24.171], [6.494, 1.906, 20.101], [4.817, -0.693, 18.987], [4.838, 3.547, 22.704], [3.109, 0.394, 18.455], [3.068, 1.885, 20.101], [6.405, 0.507, 18.488], [4.862, 4.542, 18.814], [4.83, -0.263, 24.219], [0.894, -0.109, 16.672], [1.338, 3.23, 20.573], [6.582, 0.884, 23.803], [4.775, 0.735, 20.415], [8.334, 8.797, 22.694], [0.073, 8.065, 15.229], [8.342, 4.99, 24.225], [3.093, 2.133, 22.214], [1.341, 5.974, 20.351], [3.09, 4.66, 22.411], [1.339, -0.718, 18.759], [6.44, 8.478, 18.596], [4.79, 3.277, 20.566], [4.848, 5.14, 16.825], [8.326, 2.181, 24.179], [6.581, 2.13, 22.218], [1.337, 8.801, 22.688], [8.432, 8.531, 20.344], [-0.415, 4.658, 22.41], [3.088, 7.124, 20.102], [1.368, 0.741, 20.256], [-0.013, 6.585, 16.668], [6.491, 3.253, 18.637], [-0.514, 5.686, 18.574], [-0.489, 0.101, 18.844], [-0.455, 1.768, 20.111], [4.818, 6.013, 20.278], [-0.417, 7.383, 22.21], [6.591, 6.137, 23.802], [8.239, 4.512, 18.919], [6.592, 7.382, 22.213], [-0.5, 3.385, 16.22], [-0.286, 3.082, 18.548], [5.086, 6.975, 14.98], [3.403, 8.31, 18.365], [0.94, 1.805, 11.624], [8.864, 6.985, 13.357], [6.599, 9.077, 14.724], [1.377, 4.47, 18.897], [0.549, 2.28, 14.76], [3.828, 6.916, 16.739], [0.311, 0.873, 13.328], [1.875, 8.615, 14.586], [8.35, 4.263, 16.89], [8.526, 8.396, 14.82], [3.847, 8.984, 15.555], [1.382, 7.499, 10.971], [0.962, 4.667, 16.836], [2.037, 6.982, 16.051], [9.2, 1.583, 16.644], [2.529, 1.441, 15.897], [6.794, 5.235, 15.49], [3.035, 5.808, 18.476]]}, "run_times": ["melt and quench of 2 cells with the learned potential PET-MAD, 64 runs (166 atoms): 2,293 to 5,320 s each on 4 vCPUs (AMD EPYC, Intel Xeon).", "r²SCAN relaxation, 128 runs (166 atoms): 128 to 1,080 s each on 16 vCPUs (AMD EPYC, Intel Xeon).", "HSE06 single point, 4 runs (166 atoms): 468 to 737 s each on 16 vCPUs (AMD EPYC, Intel Xeon)."]}